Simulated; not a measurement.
{"formula": "La3Rh8Au", "space_group": "R-3m", "property": "electric field gradients and quadrupole couplings", "method": {"name": "r²SCAN", "program": "dft", "known_error": "These runs use's own PAW data, which differ from the ground state's."}, "notes": ["The gradients are for atoms at rest. Vzz is the tensor's principal value of largest size. A coupling is the size of eQVzz/h, for the isotope's tabulated quadrupole moment Q (Stone, IAEA, INDC(NDS)-0833, 2021). A site's number counts its element's sites in the structure's order.", "Spin–orbit coupling is left out, which can move the gradients at and beside Au. In our tests it moved some heavy elements' by next to nothing, and Bi's in Bi₂Se₃ by over half."], "structure": {"cell": {"a": 5.364, "c": 26.661}, "sites": [["La", "3a", 0, 0, 0], ["La", "6c", 0, 0, 0.1349], ["Rh", "6c", 0, 0, 0.3324], ["Rh", "18h", 0.1659, 0.8341, 0.2535], ["Au", "3b", 0, 0, 0.5]], "relaxed_in": "r²SCAN", "starting_structure": "a guess, made by putting other elements into another crystal's structure, and relaxing or resizing it with learned potentials"}, "values": {"sites": {"La1": {"Vzz_1e21_V_per_m2": 14.5, "asymmetry": 0.0, "isotope": "139La", "quadrupole_coupling_size_MHz": 72.2, "highest_NQR_line_MHz": 15.5}, "La2": {"Vzz_1e21_V_per_m2": 3.72, "asymmetry": 0.0, "isotope": "139La", "quadrupole_coupling_size_MHz": 18.5, "highest_NQR_line_MHz": 3.97}, "Rh1": {"Vzz_1e21_V_per_m2": null}, "Rh2": {"Vzz_1e21_V_per_m2": -5.32, "asymmetry": 0.71}, "Au": {"Vzz_1e21_V_per_m2": -35.7, "asymmetry": 0.0, "Vzz_axis": "along c", "isotope": "197Au", "quadrupole_coupling_size_MHz": 472, "highest_NQR_line_MHz": 236}}}, "ground_state": {"method": "r²SCAN", "program": "dft", "energy_above_hull_meV_per_atom": 0, "magnetic_order": "none"}, "notes_on_the_results": {"notes": ["In 10²¹ V/m², Vzz comes out as +0.02 (asymmetry 0.00) at Rh1. That isn't given as a value, since it changes much with the k-points.", "By Löwdin's projections in the DFT code, Au's d orbitals hold 9.54 electrons, and dxy + dx²−y² − (dxz + dyz)/2 − dz² is +0.03, with z along the axis of Vzz. These counts move charge from anions to cations, so they compare only between sites with like neighbours, and to about 0.03 electron. A positive imbalance makes Vzz more positive, but uneven p orbitals, which aren't counted, often outweigh it.", "The gradient at Au is less sure than the known error says. Those of linear gold(I) were 11 to 38% too small, and those of square-planar gold(III) up to 1.9 mm/s off, most of all where the measured one is near zero.", "At La1, La2 and Rh2, a coarser mesh of k-points may change the gradient by up to a quarter, or by 0.04 × 10²¹ V/m² where it is small."]}, "run_times": {"this_property": ["r²SCAN single point with electric field gradients (12 atoms, 864 k-points): 2.3 min on 4 vCPUs (Intel Xeon).", "r²SCAN single point with electric field gradients on a coarser k-mesh as a check (12 atoms, 500 k-points): 41 s on 4 vCPUs (Intel Xeon).", "r²SCAN single point (12 atoms, 500 k-points): 57 s on 4 vCPUs (Intel Xeon).", "Together these used 16 vCPU-minutes."]}}